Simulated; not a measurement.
{"formula": "ZnF2", "space_group": "P4_2/mnm", "property": "spin–orbit splittings at the band edges", "method": {"name": "r²SCAN with spin–orbit coupling", "program": "dft", "known_error": "In our tests on 11 semiconductors with no atom heavier than tellurium, r²SCAN's split-off energies were typically 5% under the measured ones (in Carrier and Wei, arXiv:cond-mat/0403409), while its gaps are usually too narrow, and its spin splittings have had only one test against measurement (Sakano et al., arXiv:1205.3005)."}, "notes": ["The bands, and so the gap, were made self-consistent with spin–orbit coupling, with no atom moved.", "The crystal has an inversion, which with time reversal keeps every level twofold, so no band's spins are split.", "The remaining notes are on the crystal's structure and ground state.", "The gap of a halide in r²SCAN is typically 25 to 35% too narrow, by our tests."], "values": {"r²SCAN_gap_without_the_coupling_eV": 4.28, "r²SCAN_gap_with_the_coupling_eV": 4.27, "valence_top_at": "Γ", "conduction_bottom_at": "Γ", "valence_spin_splitting_meV": 0, "valence_spin_splitting_coefficient_α_eV_Å": 0, "conduction_spin_splitting_meV": 0, "conduction_spin_splitting_coefficient_α_eV_Å": 0}, "measured": ["Measured: band gap 7.0 eV."], "structure": {"cell": {"a": 4.704, "c": 3.126}, "sites": [["Zn", "2a", 0, 0, 0], ["F", "4f", 0.3032, 0.3032, 0]], "relaxed_in": "r²SCAN", "starting_structure": "a measured one from the Crystallography Open Database"}, "ground_state": {"method": "r²SCAN", "program": "dft", "energy_above_hull_meV_per_atom": 0, "magnetic_order": "none"}, "notes_on_the_results": {"notes": ["Without the coupling, neither edge is a threefold level that lies clear of the other bands, so no split-off energy is given."]}, "run_times": {"this_property": ["r²SCAN+SOC single point with band energies (6 atoms, 128 k-points, with a search for the band edges): 10 s on 16 vCPUs (AMD EPYC)."]}}